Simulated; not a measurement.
{"formula": "ZrMn2BC", "space_group": "Cmcm", "property": "optical response and colour of a metal", "method": {"name": "r²SCAN", "program": "dft", "known_error": "In our tests on 21 metals, its reflectance near 633 nm missed the measured one by 4 percentage points in the median, but by 19 to 28 in copper, TiN and AuAl₂, and in an earlier test by 38 in VN."}, "notes": ["The spectrum is that of independent particles, without local fields or spin–orbit coupling. The free electrons' damping isn't calculated, but taken as 0.1 eV. The transitions between bands are smeared by 0.1 eV, and their lifetimes, which would smooth peaks and dips, are left out.", "A reflectance is a flat surface's at normal incidence, and the colour is that of its mirror reflection in daylight. They and ε are means over polarisations. The film is free-standing and has that mean ε, and the sunlight is AM1.5G. The sphere is far smaller than the wavelength, and a value for a range is a mean over photon energy.", "These are the figures of the magnetic order that is given, and can change much with that order. The plasma energy and colour can be far off if the moments are false.", "The lowest plasmon is taken as the first energy at which ε₁ rises through zero with an ε₂ under 2, or under 5 if that zero is sharp. The strongest peak of energy loss can lie far higher. Over 8 eV ε₁ often grazes zero, so the plasmon can be many eV wide, and another zero could have counted. Its energy hasn't been tested against measurement.", "The remaining notes are on the crystal's structure and ground state.", "r²SCAN can give a metal moments that are too large, or that the real one lacks, and can choose the wrong order."], "values": {"unscreened_plasma_energy_of_free_electrons_eV": 2.42, "least_unscreened_plasma_energy_over_polarisations_eV": 1.42, "polarisation_of_plasmon_and_onset": "along a", "lowest_plasmon_eV": 19.83, "interband_onset_eV": null, "reflectance_percent": {"450 nm": 51, "550 nm": 55, "633 nm": 56, "650 nm": 56}, "permittivity_at_633_nm": {"ε1": 3.0, "ε2": 25}, "interband_ε2": {"0.5 eV": 71, "0.75 eV": 54, "1 eV": 36, "1.25 eV": 33, "1.5 eV": 29, "2 eV": 25, "3 eV": 17, "5 eV": 11}, "colour_CIELAB": {"L*": 79, "a*": 0, "b*": 3, "C*": 3}, "sunlight_absorbed_by_an_opaque_piece_percent": 43, "daylight_through_a_10_nm_film_percent": 20, "width_of_hyperbolic_range_eV": 0.0, "absorption_of_a_small_sphere_in_water_um2_per_um3": {"400 to 700 nm": 13, "700 to 1350 nm": 4.3}, "mean_interband_ε2_from_800_to_2500_nm": 43}, "structure": {"cell": {"a": 3.312, "b": 10.147, "c": 6.618}, "sites": [["Zr", "4c", 0, 0.4555, 0.25], ["Mn", "8f", 0, 0.1778, 0.0643], ["B", "4c", 0, 0.7411, 0.25], ["C", "4a", 0, 0, 0]], "relaxed_in": "r²SCAN", "starting_structure": "a calculated one from the Alexandria database"}, "ground_state": {"method": "r²SCAN", "program": "dft", "energy_above_hull_meV_per_atom": 122, "magnetic_order": "antiferromagnetic"}, "notes_on_the_results": {"notes": ["The free electrons' plasma energy is 2.42 eV (2.9 along a, 1.4 along b and 2.6 along c). The plasmon is given for light polarised along a, where the crystal conducts best. That polarisation's ε₁ first rises through zero at 0.36 eV, but with an ε₂ of 71 that is too damped to count as a plasmon. The lowest zero that is sharp, or has little loss, is the plasmon at 19.83 eV.", "Up to 8 eV, the mean ε₂ of the transitions between bands has a local peak of 72 at 0.5 eV. For light polarised along a, the ε₂ of the transitions between bands is already over 1 at 0.3 eV, the lowest energy that is looked at, so no onset is given. A clear window, in which it stays under 1 just above the plasmon, is looked for only where the plasmon lies under 5 eV.", "At 633 nm, depending on the polarisation, it reflects 55% along a, 59% along b and 53% along c, a contrast of 6 points.", "The absorption of a small sphere of it in water has no strong, clear peak between 0.5 and 5 eV, but rises to 45 μm² per μm³ by 5 eV. The sphere's plasmon needs ε₁ near −3.5 and a small ε₂.", "From 3.90 eV to 5.12 eV, ε₁ is negative for one polarisation and positive for another, and that is the widest of several such stretches. But to count as hyperbolic it has to be larger in size than ε₂ in both, and no such range is 0.05 eV wide. Within that stretch it comes nearest at 4.56 eV, where ε is −1.5 + 10i along a, 1.8 + 11i along b and 0.78 + 11i along c."]}, "run_times": {"this_property": ["r²SCAN single point with independent-particle optics (10 atoms, 750 k-points, 117 bands, k·p interpolation between the k-points, spin-polarised): 2.8 min on 16 vCPUs (Intel Xeon)."]}}